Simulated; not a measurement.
{"formula": "Ti3CO", "space_group": "C2/c", "property": "relaxed structure and formation energy", "method": {"name": "r²SCAN", "program": "dft", "known_error": "On compounds other than oxides and halides in our tests, it missed measured formation enthalpies by 0.06 eV per atom and volumes by 1.6% on average. Its competing phases and elements may have used any of our builds. Put on one zero, their energies agreed within 0.13 meV per atom in nine of ten, but about one magnetic run in fifty ended in another state."}, "notes": ["A learned potential took the relaxation's first steps, and DFT finished it. No distortion of lower symmetry was looked for, except any that an order of spins or orbitals brings, so the crystal may be unstable against one.", "The hull is built from a list of measured and predicted phases of these elements, in the same method. Most of those were relaxed by a learned potential and then loosely by DFT, which in a few left the potential's cell as it was.", "In our tests the cohesive energies of 22 transition metals missed by 0.4 eV per atom on average, and a compound carries its elements' errors in proportion.", "The states at the Fermi level are averaged over about 0.1 eV.", "A label such as Ti1 counts that element's sites, in the structure's order.", "The formation energy is relative to ω-Ti (lower in r²SCAN than its usual form), graphite and O₂ molecules.", "Our list of phases has no other structure of this formula, so none was compared."], "values": {"formation_energy_eV_per_atom": -1.572, "energy_above_hull_meV_per_atom": 70, "cohesive_energy_eV_per_atom": 6.47, "band_gap_eV": 0.0, "states_at_fermi_level_per_eV_per_atom": 0.59, "unenhanced_sommerfeld_coefficient_mJ_per_K2_per_mol_of_atoms": 1.4, "density_g_per_cm3": 4.89, "volume_Å3_per_atom": 11.67, "magnetic_order": "none", "dimensions_of_bonding": 3, "is_polar": false, "nearest_neighbours_Å": {"Ti–C": 2.07, "Ti–O": 2.07}, "neighbours": {"Ti1": "2 C at 2.07 and 2.09 Å, 2 O at 2.07 and 2.16 Å and 12 Ti at 2.87 to 3.25 Å", "Ti2": "2 C at 2.09 and 2.10 Å, 1 O at 2.13 Å and 12 Ti at 2.87 to 3.25 Å", "Ti3": "2 C at 2.07 and 2.10 Å, 3 O (1 at 2.13, 1 at 2.19 and 1 at 2.23 Å) and 12 Ti at 2.87 to 3.20 Å", "C": "6 Ti (2 at 2.07, 2 at 2.09 and 2 at 2.10 Å)", "O1": "6 Ti (2 at 2.13, 2 at 2.16 and 2 at 2.23 Å)", "O2": "6 Ti (2 at 2.07, 2 at 2.13 and 2 at 2.19 Å)"}, "lowest_mixture_of_other_formulas": [{"formula": "Ti6C3O2", "space_group": "C2/m", "share_of_atoms": 0.733, "formation_energy_eV_per_atom": -1.682, "structure_is_from": "Alexandria"}, {"formula": "Ti3O", "space_group": "Cmmm", "share_of_atoms": 0.267, "formation_energy_eV_per_atom": -1.531, "structure_is_from": "our own calculations"}], "energy_above_that_mixture_meV_per_atom": 70}, "structure": {"cell": {"a": 9.962, "b": 9.037, "c": 5.234, "beta": 97.92}, "sites": [["Ti", "8f", 0.1223, 0.2462, 0.1044], ["Ti", "8f", 0.1267, 0.421, 0.6485], ["Ti", "8f", 0.137, 0.0803, 0.6245], ["C", "8f", 0.2475, 0.4149, 0.009], ["O", "4e", 0, 0.0764, 0.25], ["O", "4e", 0, 0.7538, 0.25]], "relaxed_in": "r²SCAN", "before_relaxation": {"source": "a calculated one from the Alexandria database", "space_group": "C2/c", "cell": {"a": 10.03, "b": 9.076, "c": 5.256, "beta": 98.19}, "sites": [["Ti", "8f", 0.1231, 0.2468, 0.105], ["Ti", "8f", 0.1275, 0.4206, 0.646], ["Ti", "8f", 0.1355, 0.0791, 0.6275], ["C", "8f", 0.2475, 0.4154, 0.0069], ["O", "4e", 0, 0.0782, 0.25], ["O", "4e", 0, 0.752, 0.25]]}}, "notes_on_the_results": {"notes": ["Through its 2 C and 2 O, Ti1 shares edges with 5 Ti, and corners with 10 Ti (Ti–C/O–Ti 90 to 180°). Through its 2 C and 1 O, Ti2 shares edges with 2 Ti, and corners with 11 Ti (Ti–O/C–Ti 84 to 177°). Through its 2 C and 3 O, Ti3 shares edges with 8 Ti, and corners with 9 Ti (Ti–C/O–Ti 89 to 178°).", "The Ti₃O in the mixture lies 6 meV per atom below a measured form, which is in space group P-31c (COD 1529954).", "No lower state came from starting with parallel or opposed spins."]}, "run_times": {"relaxation_and_ground_state": ["The learned potential PET-MAD, first guess at the structure, which DFT may not use (20 atoms): 24 s on 4 vCPUs (Intel Xeon).", "r²SCAN single point, 5 runs (20 atoms): from 10 s (147 k-points, light settings) to 89 s (405 k-points) on 4 vCPUs, summing to 3.2 min.", "r²SCAN single point, 6 runs (light settings): from 9 s (20 atoms, 144 k-points) to 35 s (40 atoms, 72 k-points, spin-polarised) on 16 vCPUs (AMD EPYC), summing to 2.1 min.", "r²SCAN single point (20 atoms, 147 k-points, spin-polarised, light settings): 3 s on one H100 GPU.", "r²SCAN relaxation (20 atoms, 180 k-points, 6 steps): 39 s on 4 vCPUs (AMD EPYC 9R45).", "r²SCAN single point with band energies (20 atoms, 192 k-points, bands at 298 k-points): 27 s on 16 vCPUs (AMD EPYC).", "Together these used 58 vCPU-minutes and 3 s of an H100."]}}